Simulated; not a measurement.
{"formula": "Co2O3", "space_group": "Pbca", "property": "electric field gradients and quadrupole couplings", "method": {"name": "r²SCAN+U (U = 2.3 eV on Co)", "program": "dft", "known_error": "In our tests on 74 crystals, none a known magnet or with a U, 83 quadrupole couplings lay typically 10% from the measured ones, but small ones can be far off, and in four salts with nearly degenerate d orbitals Fe's Mössbauer splittings were mostly 1.6 to 3 times too large."}, "notes": ["The gradients are for atoms at rest. Vzz is the tensor's principal value of largest size. A coupling is the size of eQVzz/h, for the isotope's tabulated quadrupole moment Q (Stone, IAEA, INDC(NDS)-0833, 2021). A site's number counts its element's sites in the structure's order.", "The remaining notes are on the crystal's structure and ground state.", "In a compound of low-spin Fe, Co or Ni without moments, the gap in r²SCAN+U can be too wide as well as too narrow."], "caution": "The crystal's structure or ground state is in some doubt; see the notes after the results.", "structure": {"cell": {"a": 4.789, "b": 5.056, "c": 13.791}, "sites": [["Co", "8c", 0.0008, 0.1762, 0.0763], ["Co", "8c", 0.0004, 0.2462, 0.8235], ["O", "8c", 0.1425, 0.1139, 0.2027], ["O", "8c", 0.1509, 0.6617, 0.5513], ["O", "8c", 0.1966, 0.5331, 0.8764]], "relaxed_in": "r²SCAN+U (U = 2.3 eV on Co)", "starting_structure": "a guess, made by putting other elements into another crystal's structure, and relaxing or resizing it with learned potentials"}, "values": {"sites": {"Co1": {"Vzz_1e21_V_per_m2": -1.43, "asymmetry": 0.51, "Vzz_axis": "towards a neighbouring O", "isotope": "59Co", "quadrupole_coupling_size_MHz": 14.5, "highest_NQR_line_MHz": 3.03}, "Co2": {"Vzz_1e21_V_per_m2": -1.14, "asymmetry": 0.33, "Vzz_axis": "at 61° to its shortest bond (to O)", "isotope": "59Co", "quadrupole_coupling_size_MHz": 11.6, "highest_NQR_line_MHz": 2.45}, "O1": {"Vzz_1e21_V_per_m2": -4.18, "asymmetry": 0.2, "isotope": "17O", "quadrupole_coupling_size_MHz": 2.59, "highest_NQR_line_MHz": 0.771}, "O2": {"Vzz_1e21_V_per_m2": -5.88, "asymmetry": 0.12, "isotope": "17O", "quadrupole_coupling_size_MHz": 3.64, "highest_NQR_line_MHz": 1.09}, "O3": {"Vzz_1e21_V_per_m2": -5.81, "asymmetry": 0.27, "isotope": "17O", "quadrupole_coupling_size_MHz": 3.6, "highest_NQR_line_MHz": 1.06}}}, "ground_state": {"method": "r²SCAN+U", "program": "dft", "energy_above_hull_meV_per_atom": 66, "magnetic_order": "none"}, "notes_on_the_results": {"notes": ["By Löwdin's projections, Co1's d orbitals hold 7.28 electrons, and dxy + dx²−y² − (dxz + dyz)/2 − dz² is −0.01, with z along the axis of Vzz; Co2's d orbitals hold 7.28 electrons, and dxy + dx²−y² − (dxz + dyz)/2 − dz² is −0.12, with z along the axis of Vzz. These counts move charge from anions to cations, so they compare only between sites with like neighbours, and to about 0.03 electron. A positive imbalance makes Vzz more positive, but uneven p orbitals, which aren't counted, often outweigh it.", "The remaining notes are on the crystal's structure and ground state.", "Another structure of this formula, one built by analogy with a form of Fe₂O₃, in space group R-3c, lies 22 meV per atom below the crystal."]}, "run_times": {"this_property": ["r²SCAN+U single point with electric field gradients (40 atoms, 120 k-points): 36 s on 16 vCPUs (AMD EPYC).", "r²SCAN+U single point (40 atoms, 120 k-points): 53 s on 16 vCPUs (AMD EPYC).", "Together these used 24 vCPU-minutes."]}}